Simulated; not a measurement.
{"formula": "Sc2RhAl8", "space_group": "P4/mmm", "property": "electric field gradients and quadrupole couplings", "method": {"name": "r²SCAN", "program": "dft", "known_error": "In our tests on 74 crystals, 83 quadrupole couplings of various elements lay typically 10% from the measured ones, and within 25% four times in five, though small ones can be far off."}, "notes": ["The gradients are for atoms at rest. Vzz is the tensor's principal value of largest size. A coupling is the size of eQVzz/h, for the isotope's tabulated quadrupole moment Q (Stone, IAEA, INDC(NDS)-0833, 2021). A site's number counts its element's sites in the structure's order."], "caution": "Some of these results are doubtful; see the notes after them.", "structure": {"cell": {"a": 4.152, "c": 10.824}, "sites": [["Sc", "2g", 0, 0, 0.3127], ["Rh", "1a", 0, 0, 0], ["Al", "2e", 0, 0.5, 0.5], ["Al", "2h", 0.5, 0.5, 0.3091], ["Al", "4i", 0, 0.5, 0.1271]], "relaxed_in": "r²SCAN", "starting_structure": "a calculated one from the Alexandria database"}, "values": {"sites": {"Sc": {"Vzz_1e21_V_per_m2": -0.29, "asymmetry": 0.0, "isotope": "45Sc", "quadrupole_coupling_size_MHz": 1.54, "highest_NQR_line_MHz": 0.33}, "Rh": {"Vzz_1e21_V_per_m2": null}, "Al1": {"Vzz_1e21_V_per_m2": 1.97, "asymmetry": 0.36, "Vzz_axis": "at right angles to c", "isotope": "27Al", "quadrupole_coupling_size_MHz": 7.0, "highest_NQR_line_MHz": 2.05}, "Al2": {"Vzz_1e21_V_per_m2": 1.35, "asymmetry": 0.0, "Vzz_axis": "along c", "isotope": "27Al", "quadrupole_coupling_size_MHz": 4.77, "highest_NQR_line_MHz": 1.43}, "Al3": {"Vzz_1e21_V_per_m2": 3.62, "asymmetry": 0.58, "Vzz_axis": "at right angles to c", "isotope": "27Al", "quadrupole_coupling_size_MHz": 12.8, "highest_NQR_line_MHz": 3.64}}}, "ground_state": {"method": "r²SCAN", "program": "dft", "energy_above_hull_meV_per_atom": 1, "magnetic_order": "none"}, "notes_on_the_results": {"notes": ["In 10²¹ V/m², Vzz comes out as +0.35 (asymmetry 0.00) at Rh. That isn't given as a value, since it changes much with the k-points.", "By Löwdin's projections, Al1's p orbital along the axis of Vzz holds 0.64 electrons, and the two across it 0.79 each on average; Al2's p orbital along the axis of Vzz holds 0.70 electrons, and the two across it 0.81 each on average; Al3's p orbital along the axis of Vzz holds 0.58 electrons, and the two across it 0.78 each on average. These counts move charge from anions to cations, so they compare only between sites with like neighbours, and to about 0.03 electron. In our tests an imbalance of under 0.2 electron followed the gradient poorly.", "At Sc, a coarser mesh of k-points may change the gradient by up to a quarter, or by 0.04 × 10²¹ V/m² where it is small."]}, "run_times": {"this_property": ["r²SCAN single point with electric field gradients (11 atoms, 968 k-points): 7 s on 16 vCPUs (AMD EPYC).", "r²SCAN single point with electric field gradients (11 atoms, 486 k-points): 14 s on 4 vCPUs (AMD EPYC).", "r²SCAN single point (11 atoms, 486 k-points): 14 s on 4 vCPUs (AMD EPYC).", "Together these used 3.7 vCPU-minutes."]}}